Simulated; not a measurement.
{"formula": "AlGe", "space_group": "Cm", "property": "Bader charges", "method": {"name": "r²SCAN, with Bader's analysis of the density", "program": "our DFT code", "known_error": "In our tests on over 100 crystals, our DFT code's and VASP's mean charges of an element differed by 0.01 e in the median, and by about 0.3 e at most, in perchlorates, where our DFT code's match a calculation with all the electrons."}, "notes": ["A Bader charge is not an oxidation state: in a salt it's usually smaller, and in an alloy it also counts how the atoms share the space.", "Our own script averages the atoms' charges, and gives any maximum of the density on a bond between two like atoms of a non-metal or metalloid to those atoms.", "Electrons between the atoms, as in an electride, count as an atom's unless the density has a maximum there."], "structure": {"cell": {"a": 7.986, "b": 2.946, "c": 10.445, "beta": 100.4}, "sites": [["Al", "2a", 0, 0, 0], ["Al", "2a", 0.1269, 0, 0.6669], ["Al", "2a", 0.2875, 0, 0.3331], ["Ge", "2a", 0.4274, 0, 0.7854], ["Ge", "2a", 0.5875, 0, 0.452], ["Ge", "2a", 0.7556, 0, 0.1187]], "relaxed_in": "r²SCAN", "starting_structure": "a calculated one from the Alexandria database"}, "values": {"mean_charges_e": {"Al": 1.68, "Ge": -1.68}, "mean_basin_volumes_Å3": {"Al": 9.5, "Ge": 30.8}}, "ground_state": {"method": "r²SCAN", "program": "our DFT code", "energy_above_hull_meV_per_atom": 106, "magnetic_order": "none"}, "run_times": {"this_property": ["Our DFT code, r²SCAN single point with Bader charges (6 atoms, 864 k-points): 42 s on 4 vCPUs (Intel Xeon)."]}}